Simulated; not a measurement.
{"material": "ZrO2, as a (101) film at 0% biaxial strain", "wanted": "its permittivity, stiffness and piezoelectric constants", "series": ["ZrO2, in a cell of 32 formula units, as a film at 0% strain: the film's plane changes", "Fluorite oxides, in a cell of 32 formula units, as a (101) film at 0% strain: the host changes", "ZrO2, in a cell of 32 formula units, as a (101) film: the strain changes"], "method": "Plane-wave PAW DFT in our DFT code, at 0 K, in a neutral periodic cell of 32 formula units, Zr32O64, with a smooth cutoff centred at 570 eV (510 in HSE06). Structures were searched with the learned potential PET-MAD, and relaxed on the forces of r²SCAN+rVV10. The film is a bulk cell with no surfaces, whose plane is held at this strain from the same composition's stress-free polar phase (positive is tensile). It can stretch and shear out of that plane. The other phases are clamped to that plane, each in the lowest of the orientations that fit it best. One that wasn't found may last in an orientation that fits less well. Values in r²SCAN, PBEsol and LDA are each relaxed again in that functional, on its own lattice. Gaps are between the last filled and the first empty level on four k-points that include Γ, after a search for lower electronic states, and HSE06's are on the r²SCAN+rVV10 structures. Optical permittivities and Born charges are by perturbation theory, on k-points that our DFT code refines. The ions' harmonic response, the stiffness and the Berry phases are by finite differences on the k-point (¼, ¼, ¼).", "definitions": "Permittivities are relative and at fixed strain, stiffnesses are at fixed field, and piezoelectric constants are the proper ones. All are those of one domain, with no part from moving walls, hopping defects or a change of phase. Axes 1, 2 and 3 are x, y and z, which lie along or near each cell's a, b and c. In the polar phase a is the long axis, and c points along the polarisation as counted from the fluorite structure. The tetragonal phase has a cell like the fluorite's, and its fourfold axis is that of its largest shift, which is usually a. d33f is along the normal of the film, with the plane across it clamped. A mean is a third of the trace. Stiffnesses are the slopes of the stress in the strained state, and C13 is that of σ3. The effective polar frequency is that at which one vibration with all the Born charges' strength would give the ions' part of the permittivity. The shifts are means along axis 3, for a field or a strain along it, and linearity is tested only there. Coordinations are Hoppe's effective ones.", "known_errors": ["Mean errors of r²SCAN+rVV10 against measurements at room temperature, with marks that were set beforehand: monoclinic and polar fluorites' static permittivity, 17% on 4 values (mark 25%); bulk yttria-stabilised zirconia's static permittivity, 21% on 4 values (mark 20%) and 44% on 1 change with doping, which misses; doped tetragonal and cubic films' static permittivity, 41% on 6 values (mark 25%), which misses; yttria-stabilised zirconia's optical permittivity, 9% on 1 value (mark 10%).", "For HfO2 and its alloys alone, the sizes were off by these amounts: static permittivity −31 to +145% (8 values).", "For ZrO2 and its alloys alone, the sizes were off by these amounts: static permittivity −11 to +27% (6 values); optical permittivity +9% (1 value).", "Laboratories differ by up to about half on these permittivities. Stiffnesses, piezoelectric constants, strained films and uncompensated vacancies weren't checked against measurements.", "Against denser k-meshes, in one or two doped cells, the semilocal permittivities, stiffnesses and e33 moved by 0.2% at most, and the shears' e by under 2%, but the one k-point splits tetragonal HfO2's two equal principal values by up to 6%.", "In 16 polar cells VASP, along our DFT code's patterns of shifts, differed on average by 2.9% in the ions' part of ε33, 3.7% in e33 and 0.6% in C33.", "In 3 doped hafnias, the standard deviation between two or three quasi-random arrangements was 0 to 2% in the monoclinic phase's mean static permittivity, 1 to 5% in the polar one's, 18 to 39% in the tetragonal one's and 7 to 43% in e33.", "In 5 doped zirconias, the standard deviation between two or three quasi-random arrangements was 0 to 1% in the monoclinic phase's mean static permittivity, 1 to 10% in the polar one's, 2 to 7% in the tetragonal one's and 3 to 32% in e33."], "phases": {"polar orthorhombic (Pca2₁)": {"mean_static_permittivity": {"r²SCAN+rVV10": 25.0, "r²SCAN": 25.8, "PBEsol": 26.3, "LDA": 24.5}, "static_permittivity_normal_to_the_film": {"r²SCAN+rVV10": 24.1, "r²SCAN": 24.8, "PBEsol": 25.1, "LDA": 23.5}, "static_permittivity_11_22_33": {"r²SCAN+rVV10": [21.4, 26.9, 26.7], "r²SCAN": [21.9, 28.1, 27.6], "PBEsol": [22.6, 29.0, 27.4], "LDA": [21.3, 26.8, 25.5]}, "mean_optical_permittivity": {"r²SCAN+rVV10": 5.06, "r²SCAN": 5.04, "PBEsol": 5.52, "LDA": 5.5}, "e33_C_per_m2": {"r²SCAN+rVV10": -1.66, "r²SCAN": -1.49, "PBEsol": -1.56, "LDA": -1.78}, "e31_C_per_m2": {"r²SCAN+rVV10": -1.67, "r²SCAN": -1.94, "PBEsol": -1.57, "LDA": -1.21}, "e32_C_per_m2": {"r²SCAN+rVV10": -1.91, "r²SCAN": -1.91, "PBEsol": -1.8, "LDA": -1.72}, "e15_C_per_m2": {"r²SCAN+rVV10": -0.26, "r²SCAN": -0.31, "PBEsol": -0.26, "LDA": -0.19}, "e24_C_per_m2": {"r²SCAN+rVV10": 0.73, "r²SCAN": 0.74, "PBEsol": 0.78, "LDA": 0.77}, "d33f_pm_per_V": {"r²SCAN+rVV10": -4.14, "r²SCAN": -4.54, "PBEsol": -4.04, "LDA": -3.49}, "C11_C22_C33_GPa": {"r²SCAN+rVV10": [379, 389, 375], "r²SCAN": [357, 388, 381], "PBEsol": [368, 376, 364], "LDA": [405, 394, 373]}, "C23_C13_C12_GPa": {"r²SCAN+rVV10": [126, 111, 148], "r²SCAN": [126, 103, 137], "PBEsol": [126, 113, 147], "LDA": [133, 129, 167]}, "C44_C55_C66_GPa": {"r²SCAN+rVV10": [88, 91, 127], "r²SCAN": [86, 84, 122], "PBEsol": [82, 85, 121], "LDA": [87, 94, 131]}, "gap_eV": {"r²SCAN+rVV10": 4.4, "r²SCAN": 4.4, "PBEsol": 3.87, "LDA": 3.9, "HSE06": 5.52}, "lattice_constants_A": {"r²SCAN+rVV10": [5.271, 5.061, 5.083], "r²SCAN": [5.286, 5.072, 5.097], "PBEsol": [5.256, 5.051, 5.07], "LDA": [5.213, 5.016, 5.031]}, "what_explains_them_in_r²SCAN+rVV10": {"volume_per_cation_site_A3": 33.89, "density_g_per_cm3": 6.037, "by_element": {"Zr": {"coordination": 6.8, "bond_A": 2.147, "bader_charge_e": 2.69, "mean_born_charge_e": 5.38, "shift_against_O_pm_per_MV_per_cm": 0.88, "shift_against_O_pm_per_percent_of_strain": -1.21}, "O": {"coordination": 3.4, "bond_A": 2.145, "bader_charge_e": -1.35, "mean_born_charge_e": -2.69}}, "mean_stress_in_the_plane_GPa": 0.0, "anions'_mean_polar_shift_A": 0.289, "effective_polar_frequency_per_cm": 307, "ions'_part_of_the_permittivity_33": {"linear": 21.7, "between fields of ±1 MV/cm": 21.7}, "with_the_ions_clamped": {"e33_C_per_m2": 0.66, "C33_GPa": 423}, "ions'_part_of_e33_C_per_m2": {"linear": -2.33, "between strains of ±0.5%": -2.33}}}, "tetragonal (P4₂/nmc)": {"orientation": "It has its fourfold axis at about 45° to the film's normal.", "mean_static_permittivity": {"r²SCAN+rVV10": 47.5, "r²SCAN": 54.8, "PBEsol": 50.6, "LDA": 40.3}, "static_permittivity_normal_to_the_film": {"r²SCAN+rVV10": 40.6, "r²SCAN": 46.4, "PBEsol": 43.0, "LDA": 34.8}, "static_permittivity's_principal_values": {"r²SCAN+rVV10": [18.1, 60.8, 63.7], "r²SCAN": [17.9, 71.4, 75.1], "PBEsol": [19.4, 64.6, 67.9], "LDA": [20.0, 49.4, 51.4]}, "mean_optical_permittivity": {"r²SCAN+rVV10": 5.1, "r²SCAN": 5.07, "PBEsol": 5.58, "LDA": 5.59}, "gap_eV": {"r²SCAN+rVV10": 4.63, "r²SCAN": 4.63, "PBEsol": 4.04, "LDA": 3.99, "HSE06": 5.72}, "lattice_constants_A": {"r²SCAN+rVV10": [5.09, 5.061, 5.212], "r²SCAN": [5.1, 5.072, 5.235], "PBEsol": [5.077, 5.051, 5.189], "LDA": [5.041, 5.016, 5.125]}, "share_of_Hf_and_Zr_with_eight_bonds_of_those_that_vacancies_allow": {"r²SCAN+rVV10": 1.0, "r²SCAN": 1.0, "PBEsol": 1.0, "LDA": 1.0}, "what_explains_them_in_r²SCAN+rVV10": {"angles_deg": [90.0, 90.6, 90.0], "volume_per_cation_site_A3": 33.56, "density_g_per_cm3": 6.097, "by_element": {"Zr": {"coordination": 6.6, "bond_A": 2.154, "bader_charge_e": 2.7, "mean_born_charge_e": 5.45, "shift_against_O_pm_per_MV_per_cm": 0.5}, "O": {"coordination": 3.3, "bond_A": 2.154, "bader_charge_e": -1.35, "mean_born_charge_e": -2.72}}, "mean_stress_in_the_plane_GPa": -0.5, "anions'_mean_tetragonal_shift_along_a_b_c_A": [0.0, 0.0, 0.27], "effective_polar_frequency_per_cm": 213, "ions'_part_of_the_permittivity_33": {"linear": 13.4, "between fields of ±1 MV/cm": 13.4}}}, "monoclinic (P2₁/c)": {"not_found": "It relaxed to a structure nearer to the Pbcn phase. It ended 0.23 Å rms from the pure Pbcn phase, with 0 atoms over 0.7 Å from its sites, and 46% of the way to the monoclinic phase."}}, "r²SCAN+rVV10_structure_of_the_polar_phase": {"cell_A": [[10.541, 0.0, 0.0], [0.0, 10.122, 0.0], [0.0, 0.0, 10.165]], "fractional_positions": {"Zr": "0.9846 0.9915 0.0000; 0.9846 0.9915 0.5000; 0.0154 0.7585 0.7500; 0.0154 0.7585 0.2500; 0.9846 0.4915 0.0000; 0.9846 0.4915 0.5000; 0.0154 0.2585 0.7500; 0.0154 0.2585 0.2500; 0.7654 0.9915 0.7500; 0.7654 0.9915 0.2500; 0.7346 0.7585 0.0000; 0.7346 0.7585 0.5000; 0.7654 0.4915 0.7500; 0.7654 0.4915 0.2500; 0.7346 0.2585 0.0000; 0.7346 0.2585 0.5000; 0.4846 0.9915 0.0000; 0.4846 0.9915 0.5000; 0.5154 0.7585 0.7500; 0.5154 0.7585 0.2500; 0.4846 0.4915 0.0000; 0.4846 0.4915 0.5000; 0.5154 0.2585 0.7500; 0.5154 0.2585 0.2500; 0.2654 0.9915 0.7500; 0.2654 0.9915 0.2500; 0.2346 0.7585 0.0000; 0.2346 0.7585 0.5000; 0.2654 0.4915 0.7500; 0.2654 0.4915 0.2500; 0.2346 0.2585 0.0000; 0.2346 0.2585 0.5000", "O": "0.8660 0.8559 0.8744; 0.8840 0.8559 0.6243; 0.8660 0.8559 0.3744; 0.8840 0.8559 0.1243; 0.9339 0.5898 0.8189; 0.8162 0.5898 0.5688; 0.9339 0.5898 0.3189; 0.8162 0.5898 0.0688; 0.8660 0.3559 0.8744; 0.8840 0.3559 0.6243; 0.8660 0.3559 0.3744; 0.8840 0.3559 0.1243; 0.9339 0.0898 0.8189; 0.8162 0.0898 0.5688; 0.9339 0.0898 0.3189; 0.8162 0.0898 0.0688; 0.6160 0.8941 0.8744; 0.6340 0.8941 0.6244; 0.6160 0.8941 0.3744; 0.6340 0.8941 0.1244; 0.6838 0.6602 0.8188; 0.5662 0.6602 0.5689; 0.6838 0.6602 0.3188; 0.5662 0.6602 0.0689; 0.6160 0.3941 0.8744; 0.6340 0.3941 0.6244; 0.6160 0.3941 0.3744; 0.6340 0.3941 0.1244; 0.6838 0.1602 0.8188; 0.5662 0.1602 0.5689; 0.6838 0.1602 0.3188; 0.5662 0.1602 0.0689; 0.3660 0.8559 0.8744; 0.3840 0.8559 0.6243; 0.3660 0.8559 0.3744; 0.3840 0.8559 0.1243; 0.4339 0.5898 0.8189; 0.3162 0.5898 0.5688; 0.4339 0.5898 0.3189; 0.3162 0.5898 0.0688; 0.3660 0.3559 0.8744; 0.3840 0.3559 0.6243; 0.3660 0.3559 0.3744; 0.3840 0.3559 0.1243; 0.4339 0.0898 0.8189; 0.3162 0.0898 0.5688; 0.4339 0.0898 0.3189; 0.3162 0.0898 0.0688; 0.1160 0.8941 0.8744; 0.1340 0.8941 0.6244; 0.1160 0.8941 0.3744; 0.1340 0.8941 0.1244; 0.1838 0.6602 0.8188; 0.0662 0.6602 0.5689; 0.1838 0.6602 0.3188; 0.0662 0.6602 0.0689; 0.1160 0.3941 0.8744; 0.1340 0.3941 0.6244; 0.1160 0.3941 0.3744; 0.1340 0.3941 0.1244; 0.1838 0.1602 0.8188; 0.0662 0.1602 0.5689; 0.1838 0.1602 0.3188; 0.0662 0.1602 0.0689"}}, "run_times": ["one phase's search with PET-MAD, and its r²SCAN+rVV10 relaxations in our DFT code, 3 runs (96 atoms): 53 to 91 s each on 4 vCPUs (AMD EPYC).", "one phase's r²SCAN+rVV10 relaxations in our DFT code as a clamped film, with starts and steps from PET-MAD, 3 runs (96 atoms): 104 to 171 s each on 8 vCPUs (AMD EPYC, Intel Xeon).", "r²SCAN+rVV10 relaxations and responses to fields and strains, for 2 phases, in our DFT code (96 atoms): 3,837 s on 16 vCPUs (Intel Xeon).", "the phases relaxed again in r²SCAN, in our DFT code, with steps from PET-MAD (96 atoms): 123 s on 8 vCPUs (Intel Xeon).", "r²SCAN relaxations and responses to fields and strains, for 2 phases, in our DFT code (96 atoms): 4,868 s on 16 vCPUs (Intel Xeon).", "the phases relaxed again in PBEsol, in our DFT code, with steps from PET-MAD (96 atoms): 68 s on 8 vCPUs (Intel Xeon).", "PBEsol relaxations and responses to fields and strains, for 2 phases, in our DFT code (96 atoms): 1,789 s on 16 vCPUs (Intel Xeon).", "the phases relaxed again in LDA, in our DFT code, with steps from PET-MAD (96 atoms): 101 s on 8 vCPUs (Intel Xeon).", "LDA relaxations and responses to fields and strains, for 2 phases, in our DFT code (96 atoms): 907 s on 16 vCPUs (AMD EPYC).", "HSE06 single points in our DFT code, with a search for lower electronic states (96 atoms): 997 s on 16 vCPUs (Intel Xeon)."]}